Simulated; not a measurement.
{"property": "XPS core-level shifts at a defect", "host": "monoclinic ZrO₂", "formula": "ZrO2", "space_group": "P2_1/c", "defect": "F on a site of O next to Si on a site of Zr", "symbol": "F_O–Si_Zr(-1)", "charge": -1, "series": ["Core-level shifts of F in monoclinic ZrO₂", "Core-level shifts of Si in monoclinic ZrO₂", "Core-level shifts of the host's atoms around a guest on a site of O next to Si on a site of Zr in monoclinic ZrO₂"], "method": "Every value is calculated by DFT, and not measured, in the plane-wave PAW program VASP 6.6.1. The cell has 144 sites, on a lattice from r²SCAN in our DFT code, with one mean-value k-point, a cutoff of 410 eV and the PAW files F, O, Si_GW and Zr_sv. The start is the lowest state of this charge in an earlier search of many sites, shapes and spins, in r²SCAN and HSE06. Its relaxation is in the meta-GGA r²SCAN, as a closed shell. That state's bonds, charges and core levels are used to choose at most three atoms, within 5.5 Å of the defect. On that structure, r²SCAN, the screened hybrid HSE06 and the GGA PBEsol give each one's binding energy as the difference of two total energies (ΔSCF), without and with a whole core hole. Its electron leaves the cell, the valence electrons relax, and the atoms and the other core electrons are held. The hole has no spin, and there is no spin–orbit coupling. Such an energy holds a constant of the PAW file, so only its shift is given, from a reference in the same supercell. Our own code aligns each cell with the perfect one by its far atoms' core levels, and takes out the potential of a charged defect's images, as Kumagai and Oba's point charges (Phys. Rev. B 89, 195205) in the crystal's calculated static permittivity. Bader charges are from critic2, with the smooth valence density summed in the whole density's basins, so they can differ from all-electron ones. The warm-ups start from neutral atoms' density, which in a charged cell draws a harmless warning from VASP's mixer (BRMIX).", "definitions": "A positive shift is to a higher binding energy. It's that between two peaks of one sample, with one Fermi level, in the limit of few defects. A defect that moves the Fermi level also moves all the peaks together, which isn't counted. A charged defect's own potential is counted, with no screening by free carriers or by a nearby defect of the other sign. The initial-state part is from the Kohn–Sham core level in the ground state, and the screening part is the rest, which is negative where the electrons screen the hole better than at the reference. The final state is the one that an SCF with a closed shell reached, and there are no satellites, widths or intensities. Few atoms lie beside a dilute defect, so a shift doesn't show that its peak could be seen. A small v is a vacancy.", "lab_check": "This method missed its lab check, whose mark was a mean miss of 25%. On 36 shifts of a host's atom with one or two known bonds changed, r²SCAN's mean miss was 0.63 eV, or 56% of the measured shifts' mean size (59% in HSE06 and 52% in PBEsol). Of the 34 that were measured at 0.3 eV or more, it gave 33 the right sign and 1 almost no shift, but it gave the smaller shift of Si–H in silicon the wrong sign. All are lines of O, C, Si, Ge or As, so no metal's line was checked, and none was measured at a lone defect in a bulk crystal. They are of the same bond at a surface, at an interface or in a film, where its strain, screening and charge differ. Our shift was too large in 13 of the 14 where our defect was charged (mostly O–H), and too small in 15 of the 22 where it was neutral. On 6 shifts between two forms of a guest, mostly in heavily doped or implanted samples, r²SCAN's mean miss was 2.55 eV (89%), with every sign right. Most of that miss is from two shifts in SiO₂ between forms of opposite charge, which it made about 2.5 times too large.", "known_error": "In our tests in r²SCAN, a cell about twice as large moved 35 shifts at 16 charged defects by a mean 0.02 eV (1.5% of their mean size) and at most 0.08, and 12 shifts at 6 neutral ones by a mean 0.04 eV (6%) and at most 0.15, at a deep defect in silicon. A cutoff of 600 eV with harder PAW files for the light elements moved 20 shifts by a mean 0.01 eV (0.7%). Like atoms' core levels in the perfect cells differ by up to 0.04 eV, and mostly by under 0.01, so a shift of under 0.1 eV means little. Searching 61 defects again, with three times the random moves, found a lower state at 7 of their 183 stable charges (4%).", "notes": ["In our tests on a few gas molecules, the frozen core of this PAW file for Si made Si 2p shifts about 10% larger than all-electron ΔSCF's in PySCF with bonds to F or Cl, and about 20% with bonds to O."], "lines": [{"line": "F 1s", "atom": "F1", "which": "the defect's own F", "neighbours_in_r²SCAN": "3 Zr at 2.19 to 2.29 Å, 3 O at 2.44 to 2.59 Å and 1 Si at 2.71 Å", "Bader_charge_in_r²SCAN_e": -0.81, "against": "the line of F_O(+1) in the same crystal", "shift_eV": {"r²SCAN": -0.86, "HSE06": -0.91, "PBEsol": -0.76}, "agreement_between_methods": "The three methods agree on the sign. They span 0.15 eV, or 18% of their mean size.", "parts_in_r²SCAN_eV": {"initial_state": -0.62, "screening": -0.24}, "alignment_and_images_included_in_r²SCAN_eV": -0.39, "reference_sites_in_r²SCAN": [{"neighbours": "3 Zr at 2.17 to 2.30 Å and 6 O at 2.50 to 2.80 Å", "Bader_charge_e": -0.8}]}, {"line": "Si 2p", "atom": "Si2", "which": "the defect's own Si", "neighbours_in_r²SCAN": "3 O at 1.74 to 1.79 Å", "Bader_charge_in_r²SCAN_e": 1.88, "against": "the line of Si_Zr(0) in the same crystal", "shift_eV": {"r²SCAN": -3.07, "HSE06": -3.15, "PBEsol": -2.69}, "agreement_between_methods": "The three methods agree on the sign. They span 0.46 eV, or 15% of their mean size.", "parts_in_r²SCAN_eV": {"initial_state": -2.67, "screening": -0.4}, "alignment_and_images_included_in_r²SCAN_eV": -0.16, "reference_sites_in_r²SCAN": [{"neighbours": "4 O at 1.64 to 1.71 Å", "Bader_charge_e": 3.15}]}, {"line": "Zr 3d", "atom": "Zr7", "which": "the Zr whose bonds the defect changes most, or one of several such, which is on or near a site of its own, 2.2 Å from the nearest part of the defect", "neighbours_in_r²SCAN": "6 O at 2.01 to 2.22 Å and 1 F at 2.21 Å", "Bader_charge_in_r²SCAN_e": 2.66, "against": "the line of Zr in the perfect crystal", "note": "With the hole the lowest empty level lies only 0.14 eV in r²SCAN and 0.10 eV in PBEsol above the highest filled one, at this k-point. So some charge may have fallen towards that hole, or another final state may lie close by, and this shift is less sure.", "shift_eV": {"r²SCAN": -0.48, "PBEsol": -0.45}, "no_value": {"HSE06": "With the core hole, the electrons didn't pass our tests of convergence."}, "agreement_between_methods": "The two methods agree on the sign. They span 0.03 eV, or 6% of their mean size.", "parts_in_r²SCAN_eV": {"initial_state": -0.13, "screening": -0.35}, "alignment_and_images_included_in_r²SCAN_eV": -0.22, "reference_sites_in_r²SCAN": [{"neighbours": "7 O at 2.05 to 2.27 Å", "Bader_charge_e": 2.66}]}], "structure_in_r²SCAN": {"shape": "One F lies on a 4-fold site of O, with 3 Zr at 2.19 to 2.29 Å, 3 O at 2.44 to 2.59 Å and 1 Si at 2.71 Å. One Si lies 0.54 Å from a 7-fold site of Zr, with 3 O at 1.74 to 1.79 Å. Those two atoms are 2.71 Å apart. The site of O that holds F is of kind 1 of 2, which has 4 Zr at 2.15 to 2.27 Å in the perfect crystal.", "largest_force_eV_per_Å": 0.03, "triplet_above_the_closed_shell_at_this_structure_and_k_point_eV": 1.12, "nearest_and_most_shifted_atoms": {"columns": "atom, x, y and z (Å from the defect's middle), Bader charge (e), and initial-state shift (eV; F 1s, O 1s, Si 2p and Zr 3d) from its own site in the perfect crystal, or for one of the defect's own atoms from its reference", "rows": ["F1 0.608 -0.886 0.825 -0.81 -0.62", "Si2 -0.608 0.886 -0.824 +1.88 -2.67", "O3 -1.326 2.243 0.001 -1.47 -0.04", "O4 -1.997 -0.192 -0.952 -1.46 +0.10", "O5 -0.929 1.477 -2.485 -1.45 +0.11", "Zr6 2.177 -1.871 -0.340 +2.68 -0.03", "Zr7 -0.571 -2.353 1.977 +2.66 -0.13", "Zr8 1.737 0.366 2.369 +2.67 -0.08", "O9 2.917 -1.137 1.573 -1.31 -0.18", "O10 0.132 -0.814 3.322 -1.36 -0.18", "O11 1.018 -3.436 0.954 -1.36 -0.19", "O12 1.662 2.006 -1.871 -1.31 -0.71", "O13 1.170 -0.984 -2.004 -1.29 -0.56", "O14 1.179 1.935 1.134 -1.31 -0.67", "O15 -1.278 -2.922 0.011 -1.31 -0.06", "Zr16 -2.635 0.304 -2.932 +2.63 -0.13", "Zr17 2.087 3.280 -0.302 +2.66 -0.29", "Zr18 2.535 0.317 -2.893 +2.66 -0.33", "O19 0.931 4.456 -1.928 -1.36 -0.25", "Zr20 0.343 -2.322 -3.320 +2.65 -0.33", "O21 2.953 4.081 1.607 -1.30 -0.27"]}, "references": {"F_O(+1)": "One F lies on a 3-fold site of O, with 3 Zr at 2.17 to 2.30 Å and 6 O at 2.50 to 2.80 Å. The site of O that holds F is of kind 2 of 2, which has 3 Zr at 2.05 to 2.16 Å in the perfect crystal.", "Si_Zr(0)": "One Si lies 0.75 Å from a 7-fold site of Zr, with 4 O at 1.64 to 1.71 Å."}, "primitive_cell_Å": ["5.1534 0.0000 -0.0098", "0.0000 5.2249 0.0000", "-0.8617 0.0000 5.2606"], "supercell_matrix": [[-1, -2, -1], [1, -2, 1], [-2, 1, 1]], "nearest_image_Å": 12.5}, "run_times": ["r²SCAN relaxation in VASP, with core levels and a triplet's single point, 3 runs (144 atoms): 848 to 1,237 s each on 16 vCPUs (AMD EPYC, Intel Xeon).", "r²SCAN relaxation of the perfect cell in VASP, with core levels and Bader charges (144 atoms): 405 s on 16 vCPUs (AMD EPYC).", "r²SCAN single point in VASP, and its Bader charges in critic2, 4 runs (144 atoms): 231 to 312 s each on 16 vCPUs (AMD EPYC, Intel Xeon).", "r²SCAN single points without a core hole and with each, in VASP, from a semilocal warm-up, 5 runs (144 atoms): 260 to 931 s each on 16 vCPUs (AMD EPYC, Intel Xeon).", "HSE06 single point without a core hole, in VASP, from a semilocal warm-up, 4 runs (144 atoms): 1,082 to 1,397 s each on 16 vCPUs (AMD EPYC, Intel Xeon).", "HSE06 single point with a core hole, in VASP, from a semilocal warm-up, 8 runs (144 atoms): 687 to 13,816 s each on 16 vCPUs (AMD EPYC, Intel Xeon).", "PBEsol single points without a core hole and with each, in VASP, from a semilocal warm-up, 5 runs (144 atoms): 230 to 640 s each on 16 vCPUs (AMD EPYC, Intel Xeon).", "PBEsol single point without a core hole, in VASP, from a semilocal warm-up (144 atoms): 140 s on 16 vCPUs (AMD EPYC)."]}